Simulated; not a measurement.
{"formula": "TiMn2Ga4", "space_group": "I4/mmm", "property": "magnetic moments under pressure", "method": {"name": "r²SCAN, from cells of slightly less and more volume with the shape and atoms relaxed, at 0 K", "program": "dft", "known_error": "In our tests of r²SCAN on three strongly magnetic metals, the net moment's fall with pressure was within 12% of the measured one in two of them, but three times too small in YFe₂, and in 29 crystals whose d ln m/d ln V was 1 or more, another meta-GGA found no magnetic order in half, and typically differed by a factor of two in the rest."}, "notes": ["The remaining notes are on the crystal's structure and ground state.", "r²SCAN can give a metal moments that are too large, or that the real one lacks, and can choose the wrong order."], "values": {"log_moment_slope_with_log_volume": 1.86, "hydrostatic_bulk_modulus_GPa": 87.2}, "structure": {"cell": {"a": 6.323, "c": 5.147}, "sites": [["Ti", "2a", 0, 0, 0], ["Mn", "4d", 0, 0.5, 0.25], ["Ga", "8h", 0.2993, 0.2993, 0]], "relaxed_in": "r²SCAN", "starting_structure": "a calculated one from the Alexandria database"}, "ground_state": {"method": "r²SCAN", "program": "dft", "energy_above_hull_meV_per_atom": 74, "magnetic_order": "ferrimagnetic"}, "notes_on_the_results": {"notes": ["With 2% less and more volume (steps of 0.02 in ln V), and the shape and atoms relaxed, in the same magnetic order, the pressure changes by +1.86 and −1.63 GPa, which is a bulk modulus of 87.2 GPa. Each 1% of volume changes a by 0.27% and c by 0.47%.", "The integral of the spin density's size, which is 1.13 μB per atom, changes by −3.72% when squeezed and by +3.71% when stretched, so d ln m/d ln V is 1.86. The net moment changes by −0.153 and +0.136 μB per formula unit."]}, "run_times": {"this_property": ["r²SCAN relaxation in a fixed cell, 5 runs (7 atoms, 864 k-points, spin-polarised): from 7 s (1 step) to 20 s (3 steps) on 16 vCPUs, summing to 70 s."]}}